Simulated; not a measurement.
{"formula": "Zr3NiPt2ZnAl2", "space_group": "Amm2", "property": "plasma frequency and Fermi velocity", "method": {"name": "r²SCAN", "program": "The DFT code and BoltzTraP2 26.3.1", "known_error": "In our tests on 28 metals, its plasma frequencies missed the measured ones by 13% in the median and were mostly too high, most of all in the magnets Fe and FeSn, at 1.7 and 2.6 times the measured."}, "notes": ["BoltzTraP2 interpolated the bands from 228 irreducible k-points. The sums over the Fermi surface are at 300 K, without spin–orbit coupling. The plasma frequency is Drude's, unscreened. All electrons are taken to have one mean free path λ, which isn't calculated. Correlations that make electrons heavier are left out."], "structure": {"cell": {"a": 3.517, "b": 12.203, "c": 7.127}, "sites": [["Zr", "2a", 0, 0, 0], ["Zr", "4d", 0, 0.1959, 0.3925], ["Ni", "2a", 0, 0, 0.5992], ["Pt", "4e", 0.5, 0.1699, 0.0902], ["Zn", "2b", 0.5, 0, 0.3439], ["Al", "4e", 0.5, 0.1211, 0.718]], "relaxed_in": "r²SCAN", "starting_structure": "a calculated one from the Open Quantum Materials Database"}, "values": {"plasma_frequency_eV": 3.38, "rms_fermi_velocity_1e5_m_per_s": 3.52, "resistivity_times_mean_free_path_1e-16_ohm_m2": 19.0, "lowest_plasma_frequency_eV": 1.28, "highest_plasma_frequency_eV": 5.43, "resistivity_times_mean_free_path_along_best_axis_1e-16_ohm_m2": 8.13, "resistivity_times_mean_free_path_along_worst_axis_1e-16_ohm_m2": 83.3}, "ground_state": {"method": "r²SCAN", "program": "dft", "energy_above_hull_meV_per_atom": 0, "magnetic_order": "none"}, "notes_on_the_results": {"notes": ["The plasma frequency is 5.43 eV along a, 1.77 along c and 1.28 along b, with a root mean square of 3.38. On their own k-mesh, these sums have 0.60 states per eV and atom at the Fermi level.", "The resistivity times λ is 8.13 × 10⁻¹⁶ Ω m² along a, 43.5 along c and 83.3 along b, with a harmonic mean of 19.0."]}, "run_times": {"this_property": ["r²SCAN single point with band energies (9 atoms, 324 k-points, bands at 90 k-points): 25 s on 4 vCPUs (AMD EPYC).", "r²SCAN single point with band energies, 2 runs (9 atoms, 324 k-points): 13 s (bands at 228 k-points) and 18 s (bands at 320 k-points) on 16 vCPUs (AMD EPYC).", "BoltzTraP2, band interpolation and Boltzmann transport, 2 runs (9 atoms, 6 bands): 4 s (90 irreducible k-points) and 4 s (228 irreducible k-points) on 4 vCPUs (AMD EPYC).", "Together these used 10 vCPU-minutes."]}}